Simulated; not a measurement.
{"formula": "Ni2IrZn", "space_group": "Pmm2", "property": "optical response and colour of a metal", "method": {"name": "r²SCAN", "program": "dft", "known_error": "In our tests on 21 metals, its reflectance near 633 nm missed the measured one by 4 percentage points in the median, but by 19 to 28 in copper, TiN and AuAl₂, and in an earlier test by 38 in VN."}, "notes": ["The spectrum is that of independent particles, without local fields or spin–orbit coupling. The free electrons' damping isn't calculated, but taken as 0.1 eV. The transitions between bands are smeared by 0.1 eV, and their lifetimes, which would smooth peaks and dips, are left out.", "A reflectance is a flat surface's at normal incidence, and the colour is that of its mirror reflection in daylight. They and ε are means over polarisations. The film is free-standing and has that mean ε, and the sunlight is AM1.5G. The sphere is far smaller than the wavelength, and a value for a range is a mean over photon energy.", "These are the figures of the magnetic order that is given, and can change much with that order. The plasma energy and colour can be far off if the moments are false.", "The lowest plasmon is taken as the first energy at which ε₁ rises through zero with an ε₂ under 2, or under 5 if that zero is sharp. The strongest peak of energy loss can lie far higher. Over 8 eV ε₁ often grazes zero, so the plasmon can be many eV wide, and another zero could have counted. Its energy hasn't been tested against measurement."], "caution": "The crystal's structure or ground state is in some doubt; see the notes after the results.", "structure": {"cell": {"a": 2.618, "b": 4.199, "c": 4.395}, "sites": [["Ni", "1a", 0, 0, 0], ["Ni", "1b", 0, 0.5, 0.358], ["Ir", "1c", 0.5, 0, 0.49], ["Zn", "1d", 0.5, 0.5, 0.865]], "relaxed_in": "r²SCAN", "starting_structure": "a calculated one from the Alexandria database"}, "values": {"unscreened_plasma_energy_of_free_electrons_eV": 4.6, "least_unscreened_plasma_energy_over_polarisations_eV": 3.93, "polarisation_of_plasmon_and_onset": "along a", "lowest_plasmon_eV": 14.45, "interband_onset_eV": null, "reflectance_percent": {"450 nm": 60, "550 nm": 63, "633 nm": 66, "650 nm": 66}, "permittivity_at_633_nm": {"ε1": -10, "ε2": 24}, "interband_ε2": {"0.5 eV": 99, "0.75 eV": 58, "1 eV": 57, "1.25 eV": 45, "1.5 eV": 32, "2 eV": 23, "3 eV": 15, "5 eV": 6.7}, "plasmonic_quality_−ε1/ε2_at_633_nm": 0.43, "colour_CIELAB": {"L*": 83, "a*": 1, "b*": 3, "C*": 3}, "sunlight_absorbed_by_an_opaque_piece_percent": 32, "daylight_through_a_10_nm_film_percent": 19, "width_of_hyperbolic_range_eV": 0.0, "absorption_of_a_small_sphere_in_water_um2_per_um3": {"400 to 700 nm": 14, "700 to 1350 nm": 3.5}, "mean_interband_ε2_from_800_to_2500_nm": 54}, "ground_state": {"method": "r²SCAN", "program": "dft", "energy_above_hull_meV_per_atom": 34, "magnetic_order": "ferromagnetic", "kind_of_order_is_decided_in_this_method": false}, "notes_on_the_results": {"notes": ["The free electrons' plasma energy is 4.60 eV (5.5 along a, 3.9 along b and 4.3 along c). The plasmon is given for light polarised along a, where the crystal conducts best. That polarisation's ε₁ first rises through zero at 4.87 eV, but with an ε₂ of 6.0 that is too damped to count as a plasmon. The lowest zero that is sharp, or has little loss, is the plasmon at 14.45 eV.", "For light polarised along a, the ε₂ of the transitions between bands is already over 1 at 0.3 eV, the lowest energy that is looked at, so no onset is given. A clear window, in which it stays under 1 just above the plasmon, is looked for only where the plasmon lies under 5 eV.", "The absorption of a small sphere of it in water has no strong, clear peak between 0.5 and 5 eV, but rises to 64 μm² per μm³ by 5 eV. The sphere's plasmon needs ε₁ near −3.5 and a small ε₂.", "From 4.87 eV to 5.52 eV, ε₁ is negative for one polarisation and positive for another. But to count as hyperbolic it has to be larger in size than ε₂ in both, and no such range is 0.05 eV wide. Within that stretch it comes nearest at 5.42 eV, where ε is 1.6 + 8.0i along a, −0.59 + 7.4i along b and −1.4 + 7.2i along c.", "The remaining notes are on the crystal's structure and ground state.", "Another structure of this formula, one from Alexandria in space group Cmmm, lies 23 meV per atom below the crystal.", "The magnetic order is undecided, since the lowest states are too close to rank with confidence. DFT often gives a metal weak moments that the real one lacks, so this one's may not be real.", "The moments vanish in a run with spin–orbit coupling, so the magnetic order that is given may exist only without it."]}, "run_times": {"this_property": ["r²SCAN single point with independent-particle optics (4 atoms, 4,356 k-points, 2,178-point k-mesh for the optics, 67 bands, k·p interpolation between the k-points, spin-polarised): 2.8 min on 16 vCPUs (Intel Xeon)."]}}